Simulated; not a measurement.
{"material": "amorphous Ge₀.₆Al₀.₄O₁.₁N₀.₄₇ on monolayer WS₂", "family": "amorphous insulators on monolayer channels", "design": {"channel": "WS2", "host": "Ge", "guest": "Al", "share": 0.4, "nitrogen": 0.3}, "what": "one cell of amorphous Ge₀.₆Al₀.₄O₁.₁N₀.₄₇", "formula": "Al19Ge29N23O52", "method": "Quenched from the melt with the learned potential PET-MAD, which also gave the vibrations, and relaxed with its cell in r²SCAN (our DFT code). The gap with vibrations is from one snapshot, so its difference from the gap at rest is noisy. A gap is at Γ. It passes over one filled level for every 20 anions, and up to as many empty ones that are spread over fewer than ten atoms. The optical permittivity is from r²SCAN in VASP.", "check_against_measurements": {"summary": "This method failed its check, against 20 barriers for holes by photoemission on MoS₂ and WS₂ of one or more layers. A change of insulator was 1.31 eV off (root mean square), where 0.5 was allowed and predicting no change gives 1.28. The values were 1.0 eV off, and the worst, one each of TiO₂ and ZnO, 2.5 eV. Three changes of channel on silica were 0.95 eV off, against 0.57. Six conduction edges by internal photoemission were from 0.4 eV too low to 1.4 eV too high. These figures are from before hydrogen was tethered to the anions in the melt. The channel's gap, which the barrier for electrons subtracts, is unchecked, as are the density, the permittivity and the bonds.", "properties": {}}, "caveats": ["By our own rule, a cell is partly crystallised if its cations' strongest Bragg peak is over half a perfect crystal's. Glassy ones have 0.15 to 0.4 of it, and some lie between.", "The hybrid's gaps of these glasses can miss those of real films by about 2 eV either way. Silica's is 9.9 eV against a measured 8.9 (Afanas'ev and Stesmans, 2000)."], "quench_ps": 15.0, "partly_crystallised": false, "density_g_cm3": 3.99, "optical_permittivity_zz": 3.381, "gap_ev": {"r2scan": 2.561, "hse06": 3.583, "dielectric_dependent_pbe0": 4.752, "dielectric_dependent_pbe0_with_vibrations": 4.463}, "cations": {"Al": {"anions_around": 4.421, "median_bond_angstrom": 1.835}, "Ge": {"anions_around": 4.103, "median_bond_angstrom": 1.807}}, "largest_force_left_ev_angstrom": 0.037, "structure_from_learned_potential": {"lattice_angstrom": [[11.702, 0.0, 0.0], [0.0, 11.702, 0.0], [0.0, 0.0, 11.702]], "sites_fractional": [["O", 0.4364, 0.1495, 0.9068], ["O", 0.8471, 0.0843, 0.5502], ["N", 0.6298, 0.769, 0.8175], ["O", 0.0434, 0.3787, 0.2972], ["N", 0.9298, 0.131, 0.2626], ["O", 0.7998, 0.0719, 0.0415], ["O", 0.5481, 0.3507, 0.0311], ["Ge", 0.5745, 0.1673, 0.4807], ["N", 0.3688, 0.4395, 0.5983], ["O", 0.1265, 0.4673, 0.5107], ["O", 0.411, 0.2048, 0.6939], ["N", 0.8511, 0.1187, 0.8008], ["N", 0.7342, 0.2752, 0.1824], ["N", 0.5606, 0.5663, 0.6792], ["Ge", 0.3707, 0.657, 0.9226], ["O", 0.5292, 0.8592, 0.2755], ["Ge", 0.666, 0.02, 0.0976], ["Al", 0.4257, 0.9618, 0.3272], ["Ge", 0.7932, 0.3728, 0.0793], ["Ge", 0.8132, 0.2281, 0.5303], ["O", 0.1873, 0.8529, 0.644], ["Ge", 0.4722, 0.3997, 0.3768], ["Ge", 0.235, 0.803, 0.2977], ["Al", 0.0029, 0.4937, 0.2184], ["Ge", 0.2912, 0.1256, 0.9022], ["Ge", 0.2691, 0.5108, 0.5059], ["Al", 0.5812, 0.2659, 0.1529], ["O", 0.8652, 0.8213, 0.3945], ["N", 0.058, 0.8928, 0.8507], ["Al", 0.5053, 0.2843, 0.9066], ["Al", 0.7576, 0.2445, 0.7876], ["Al", 0.5215, 0.1209, 0.751], ["O", 0.9235, 0.3002, 0.4546], ["O", 0.7707, 0.719, 0.0795], ["Ge", 0.8945, 0.0348, 0.6823], ["Ge", 0.9162, 0.7617, 0.0466], ["Al", 0.124, 0.193, 0.039], ["N", 0.8686, 0.8752, 0.6719], ["O", 0.6909, 0.7201, 0.3033], ["O", 0.0366, 0.6781, 0.7328], ["Ge", 0.1353, 0.9633, 0.7363], ["N", 0.1574, 0.1824, 0.1917], ["Al", 0.4262, 0.4922, 0.734], ["N", 0.599, 0.0909, 0.6151], ["Ge", 0.2417, 0.0559, 0.1759], ["O", 0.3756, 0.0622, 0.2346], ["Al", 0.1442, 0.6028, 0.0331], ["N", 0.9348, 0.4342, 0.0866], ["O", 0.5112, 0.0317, 0.4261], ["N", 0.3217, 0.8732, 0.4085], ["Ge", 0.7844, 0.1706, 0.2836], ["Ge", 0.584, 0.5945, 0.5269], ["O", 0.0191, 0.2716, 0.6507], ["Al", 0.0423, 0.2353, 0.28], ["Al", 0.7215, 0.6221, 0.1901], ["N", 0.3326, 0.4759, 0.3646], ["O", 0.2267, 0.2288, 0.5525], ["N", 0.4616, 0.2682, 0.4586], ["O", 0.3809, 0.7839, 0.8428], ["Ge", 0.1563, 0.2212, 0.6878], ["O", 0.7127, 0.6818, 0.5704], ["O", 0.1079, 0.7356, 0.3191], ["Al", 0.2643, 0.3988, 0.8779], ["Ge", 0.4915, 0.7118, 0.283], ["O", 0.2564, 0.6917, 0.0092], ["O", 0.4189, 0.3855, 0.8433], ["O", 0.9458, 0.453, 0.8256], ["O", 0.7618, 0.3004, 0.6486], ["Ge", 0.0072, 0.3848, 0.5499], ["Al", 0.9046, 0.02, 0.1505], ["O", 0.1455, 0.5526, 0.1786], ["O", 0.9111, 0.6076, 0.2692], ["O", 0.6252, 0.9009, 0.023], ["O", 0.5182, 0.9827, 0.8042], ["O", 0.2009, 0.3451, 0.7566], ["Ge", 0.2941, 0.5445, 0.2271], ["O", 0.3634, 0.4857, 0.1109], ["O", 0.0014, 0.7101, 0.5169], ["Al", 0.7033, 0.7989, 0.9523], ["O", 0.3151, 0.5581, 0.8191], ["Ge", 0.3632, 0.7798, 0.5233], ["N", 0.7481, 0.9877, 0.2322], ["O", 0.798, 0.293, 0.9401], ["Ge", 0.8086, 0.8246, 0.5405], ["O", 0.8513, 0.8136, 0.9143], ["O", 0.5582, 0.6069, 0.1973], ["O", 0.2458, 0.2611, 0.9643], ["Ge", 0.1195, 0.7211, 0.6061], ["N", 0.7076, 0.2094, 0.414], ["Ge", 0.6792, 0.6587, 0.7273], ["O", 0.6118, 0.2286, 0.8177], ["N", 0.2168, 0.0384, 0.0134], ["Al", 0.8909, 0.1586, 0.9446], ["N", 0.9834, 0.8842, 0.107], ["O", 0.0084, 0.656, 0.0043], ["Ge", 0.0036, 0.4115, 0.951], ["O", 0.7012, 0.495, 0.1028], ["O", 0.0431, 0.0403, 0.6471], ["N", 0.6855, 0.8939, 0.4786], ["O", 0.0203, 0.2612, 0.9484], ["N", 0.2107, 0.0955, 0.7732], ["O", 0.5632, 0.1224, 0.118], ["O", 0.4857, 0.6863, 0.4456], ["O", 0.8229, 0.6454, 0.7675], ["Ge", 0.0804, 0.9472, 0.993], ["Al", 0.9362, 0.5565, 0.7246], ["Ge", 0.566, 0.9537, 0.5535], ["Al", 0.5161, 0.4971, 0.0869], ["O", 0.9189, 0.4934, 0.5945], ["Al", 0.9381, 0.7932, 0.79], ["O", 0.147, 0.4703, 0.9568], ["N", 0.4687, 0.8469, 0.6179], ["Ge", 0.7108, 0.8677, 0.3276], ["O", 0.003, 0.0817, 0.0275], ["O", 0.5008, 0.6002, 0.9699], ["O", 0.5127, 0.3652, 0.2399], ["Ge", 0.3646, 0.2841, 0.5807], ["Al", 0.9717, 0.7114, 0.3677], ["O", 0.1971, 0.9146, 0.2052], ["N", 0.2579, 0.6637, 0.5521], ["Ge", 0.4989, 0.8425, 0.7755], ["N", 0.3393, 0.6952, 0.2472], ["O", 0.5926, 0.4837, 0.4295]]}, "structure_after_r2scan": {"lattice_angstrom": [[11.381, -0.231, 0.08], [-0.231, 11.577, -0.172], [0.08, -0.172, 11.926]], "sites_fractional": [["O", 0.4467, 0.1619, 0.8959], ["O", 0.8613, 0.0678, 0.5528], ["N", 0.6244, 0.7656, 0.8096], ["O", 0.0158, 0.3852, 0.2797], ["N", 0.9212, 0.132, 0.2517], ["O", 0.7912, 0.0575, 0.035], ["O", 0.5436, 0.3565, 0.0223], ["Ge", 0.5743, 0.1814, 0.479], ["N", 0.3519, 0.4465, 0.6032], ["O", 0.1477, 0.415, 0.4747], ["O", 0.4313, 0.2403, 0.7033], ["N", 0.8538, 0.1251, 0.8011], ["N", 0.7203, 0.2671, 0.1744], ["N", 0.5705, 0.5528, 0.6611], ["Ge", 0.3975, 0.6938, 0.9231], ["O", 0.5259, 0.8665, 0.29], ["Ge", 0.6507, 0.0065, 0.0903], ["Al", 0.4171, 0.9663, 0.34], ["Ge", 0.7862, 0.3708, 0.0815], ["Ge", 0.8256, 0.2082, 0.523], ["O", 0.184, 0.846, 0.6442], ["Ge", 0.4702, 0.3965, 0.3638], ["Ge", 0.2289, 0.7997, 0.3046], ["Al", 0.9947, 0.5036, 0.2074], ["Ge", 0.3015, 0.113, 0.9172], ["Ge", 0.2701, 0.5091, 0.4949], ["Al", 0.5649, 0.2566, 0.1337], ["O", 0.8631, 0.8316, 0.3917], ["N", 0.0506, 0.883, 0.8562], ["Al", 0.5043, 0.3084, 0.8881], ["Al", 0.7783, 0.2609, 0.782], ["Al", 0.536, 0.1422, 0.7479], ["O", 0.9555, 0.2669, 0.4492], ["O", 0.7625, 0.7094, 0.0903], ["Ge", 0.8971, 0.0321, 0.6899], ["Ge", 0.9061, 0.7532, 0.0411], ["Al", 0.1211, 0.192, 0.0537], ["N", 0.8708, 0.8724, 0.6737], ["O", 0.6782, 0.7271, 0.3112], ["O", 0.0333, 0.6709, 0.7303], ["Ge", 0.1434, 0.9488, 0.7504], ["N", 0.1534, 0.1861, 0.2046], ["Al", 0.4244, 0.5095, 0.7276], ["N", 0.6046, 0.1137, 0.6099], ["Ge", 0.2347, 0.0572, 0.1917], ["O", 0.3729, 0.065, 0.2485], ["Al", 0.1523, 0.6054, 0.0255], ["N", 0.9244, 0.4527, 0.0753], ["O", 0.5069, 0.0391, 0.4354], ["N", 0.3117, 0.8736, 0.4192], ["Ge", 0.7726, 0.1657, 0.2725], ["Ge", 0.5864, 0.5934, 0.5157], ["O", 0.0264, 0.2591, 0.6535], ["Al", 0.03, 0.2413, 0.2945], ["Al", 0.7269, 0.6187, 0.2071], ["N", 0.339, 0.4828, 0.3554], ["O", 0.24, 0.1969, 0.5661], ["N", 0.4606, 0.28, 0.4625], ["O", 0.4021, 0.8411, 0.8842], ["Ge", 0.1574, 0.1895, 0.6938], ["O", 0.7183, 0.6883, 0.5614], ["O", 0.1002, 0.7187, 0.3192], ["Al", 0.2571, 0.3742, 0.89], ["Ge", 0.4952, 0.7123, 0.2941], ["O", 0.2735, 0.6925, 0.0072], ["O", 0.4067, 0.4179, 0.8518], ["O", 0.9326, 0.4348, 0.819], ["O", 0.7904, 0.2971, 0.6375], ["Ge", 0.0277, 0.3625, 0.5504], ["Al", 0.8955, 0.0167, 0.1453], ["O", 0.147, 0.5517, 0.1661], ["O", 0.8877, 0.6089, 0.267], ["O", 0.6091, 0.8771, 0.0285], ["O", 0.5647, 0.0013, 0.7881], ["O", 0.2028, 0.3159, 0.7689], ["Ge", 0.2979, 0.5475, 0.2202], ["O", 0.3691, 0.4918, 0.1022], ["O", 0.9832, 0.7135, 0.5152], ["Al", 0.669, 0.7567, 0.9632], ["O", 0.3664, 0.6297, 0.7925], ["Ge", 0.3526, 0.7852, 0.5327], ["N", 0.7307, 0.9927, 0.2284], ["O", 0.8001, 0.2897, 0.9461], ["Ge", 0.8098, 0.832, 0.5368], ["O", 0.8316, 0.784, 0.9146], ["O", 0.5546, 0.6, 0.2096], ["O", 0.2527, 0.2515, 0.9791], ["Ge", 0.1057, 0.7143, 0.6017], ["N", 0.7162, 0.205, 0.412], ["Ge", 0.6769, 0.6611, 0.7138], ["O", 0.6253, 0.2636, 0.8077], ["N", 0.2191, 0.0324, 0.0285], ["Al", 0.8841, 0.1533, 0.9481], ["N", 0.973, 0.8804, 0.1038], ["O", 0.0151, 0.6595, 0.0008], ["Ge", 0.9953, 0.4104, 0.9468], ["O", 0.6937, 0.4923, 0.1117], ["O", 0.0577, 0.0442, 0.67], ["N", 0.6821, 0.9019, 0.4842], ["O", 0.0218, 0.263, 0.9626], ["N", 0.2347, 0.0758, 0.7842], ["O", 0.5468, 0.1101, 0.0974], ["O", 0.4825, 0.6884, 0.4522], ["O", 0.8201, 0.6331, 0.7545], ["Ge", 0.0769, 0.9417, 0.9972], ["Al", 0.9356, 0.5414, 0.7206], ["Ge", 0.5649, 0.9688, 0.5608], ["Al", 0.5266, 0.5064, 0.0848], ["O", 0.9569, 0.4863, 0.5884], ["Al", 0.9225, 0.7803, 0.7904], ["O", 0.1477, 0.4721, 0.9427], ["N", 0.4589, 0.8622, 0.6272], ["Ge", 0.6953, 0.8807, 0.3329], ["O", 0.0012, 0.0786, 0.025], ["O", 0.5329, 0.6394, 0.985], ["O", 0.4947, 0.3406, 0.233], ["Ge", 0.3643, 0.2908, 0.5874], ["Al", 0.958, 0.7141, 0.367], ["O", 0.1842, 0.9146, 0.2238], ["N", 0.2428, 0.6599, 0.5418], ["Ge", 0.5086, 0.8625, 0.7782], ["N", 0.3399, 0.7002, 0.25], ["O", 0.5982, 0.4881, 0.4101]]}, "run_times": ["r²SCAN and HSE06 on the channel in our DFT code, 2 runs (3 to 12 atoms): 22 to 28 s each on 16 vCPUs (AMD EPYC, Intel Xeon).", "melt, quench and vibrations of the glass with PET-MAD, 6 runs (123 atoms): 1,290 to 2,899 s each on 4 vCPUs (AMD EPYC, Intel Xeon).", "r²SCAN relaxation of the glass in our DFT code, 6 runs (123 atoms): 88 to 394 s each on 16 vCPUs (AMD EPYC, Intel Xeon).", "levels of the glass in our DFT code, once with HSE06 and twice with dielectric-dependent PBE0, 6 runs (123 atoms): 463 to 954 s each on 16 vCPUs (AMD EPYC, Intel Xeon).", "melt and quench of the film with PET-MAD, 16 runs (145 atoms): 1,821 to 4,746 s each on 4 vCPUs (AMD EPYC).", "relaxation of the sheet on the film with PET-MAD and D3, 16 runs (181 atoms): 379 to 805 s each on 4 vCPUs (AMD EPYC).", "r²SCAN+rVV10 relaxation of the stack in our DFT code, 16 runs (181 atoms): 72 to 494 s each on 16 vCPUs (AMD EPYC, Intel Xeon)."]}